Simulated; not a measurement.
{"formula": "Pb", "space_group": "Fm-3m", "property": "sound speeds, the Debye temperature, and rough estimates of the thermal conductivity", "method": {"name": "Christoffel's equation for sound, starting from the crystal as relaxed in rev-vdW-DF2", "program": "VASP 6.6.1", "run_in": "rev-vdW-DF2", "by_quantity": ["Debye temperature, longitudinal speed of sound, transverse speed of sound: rev-vdW-DF2, from the elastic constants"], "in_general": "The elastic constants, from strained cells in the ground state's own method, give the speeds and the Debye temperature. Cahill's model gives the conductivity of a glass, and Slack's formula a rough one for the crystal, with no scattering calculated and the anharmonicity guessed from Poisson's ratio. In our test on 51 measured crystals, with r²SCAN's elastic constants, Slack's was typically off by a factor of 2.6, either way. The ground state's own program gives the stresses. Our own scripts fit the elastic constants to them, and apply the published formulas."}, "structure": {"cell": {"a": 4.995}, "sites": [["Pb", "4a", 0, 0, 0]], "relaxed_in": "rev-vdW-DF2", "starting_structure": "a measured one from the Crystallography Open Database"}, "values": {"longitudinal_sound_speed_of_a_polycrystal_in_km/s": 2.31, "shear_sound_speed_of_a_polycrystal_in_km/s": 1.04, "Debye_mean_of_the_sound_speeds_in_km/s": 1.15, "highest_sound_speed_in_any_direction_in_km/s": 2.49, "lowest_sound_speed_in_any_direction_in_km/s": 0.74, "acoustic_impedance_of_a_polycrystal_in_MRayl": 25.5, "Debye_temperature_from_the_elastic_constants_in_K": 109, "least_lattice_thermal_conductivity_at_300_K_by_Cahill's_model_in_W/(m_K)": 0.24, "lattice_thermal_conductivity_at_300_K_by_Slack's_formula_in_W/(m_K)": null}, "notes_on_the_results": {"notes": ["Sound, from the elastic constants by VASP's rev-vdW-DF2: in a polycrystal 2.31 km/s lengthwise and 1.04 in shear, from a bulk modulus of 43.1 GPa, a shear modulus of 11.9 GPa and a density of 11.04 g/cm³. Its acoustic impedance is 25.5 MRayl.", "The three waves' speeds in km/s are 2.15, 1.31 and 1.31 along a. Over all directions they range from 0.74 to 2.49.", "Debye temperature: 109 K, from a mean speed of 1.15 km/s, which is over the single crystal's directions and weights the slowest waves most.", "Cahill's model gives 0.24 W/(m K) at 300 K for the conductivity that its lattice would have as a glass, which is roughly the least that it could have.", "In rev-vdW-DF2 it is a metal, whose electrons carry and scatter heat, so Slack's estimate is left out."]}, "run_times": {"this_calculation": ["The learned potential PET-OMat, finite-difference Hessian to precondition DFT's relaxation, 2 runs (1 atom): 1 s each on 4 vCPUs (AMD EPYC).", "VASP, rev-vdW-DF2 relaxation in a fixed cell for the elastic constants, 2 runs (1 atom, 23×23×23 k-mesh, 1 step): 57 to 59 s each on 16 vCPUs (AMD EPYC).", "Together these used 31 vCPU-minutes."]}}